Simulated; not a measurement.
{"material": "amorphous SiO₂/largely crystalline HfO₂ with an oxide layer of 50% Dy and 50% Mg", "family": "dipole layers between amorphous silica and largely crystalline hafnia", "design": {"dopant": "Mg", "codopant": "Dy", "share": 50}, "added_cations_1e14_per_cm2": {"Dy": 3.63, "Mg": 3.63}, "method": "Learned potentials made this structure. NEP89 quenched the two films, and PET-MAD relaxed them, and then, with every mass set to 25 u, melted the middle of the stack at 5000 K, held it at 3200 K for 4.5 ps, cooled it to 1400 K in 9 ps and then to 100 K, and relaxed it. r²SCAN in our DFT code at 500 eV (PAW, Γ point, dipole correction) then relaxed it for up to 12 steps, towards 0.12 eV/Å. Atoms tagged 0 stayed where the potentials put them, and those tagged 2 moved as one body. The undoped stacks' and crystalline oxides' values were calculated beforehand in our DFT code, with the same PAW files. A threshold shift is the vacuum step of a blank, which is the same stack with a layer of HfO₂, less this stack's. The learned potential is poor for open 4f shells, so it melted Y in place of Dy, and only the DFT relaxation tells the two apart. There Dy is trivalent, with its 4f electrons held in the core, so their levels are left out of the gap.", "check_against_measurements": "This method missed its check: for six elements, differences between mean shifts were 0.32 V off, where 0.25 was allowed and predicting no change gives 0.44. That supports a large change's direction, and not its size. The other quantities are unchecked. Measured with Dy alone, in other stacks: about −0.25 V from a 1 nm cap, of which an unknown share reached the interface (Van Elshocht et al., Journal of Vacuum Science and Technology B 27, 209, 2009).", "limits": "There is no silicon channel, gate metal or fixed charge, and the layer was put at the interface by hand. The potentials have no explicit long-range electrostatics. PET-MAD's energies favour large dipoles more than r²SCAN's do, so it probably exaggerates differences between layers. The slab's free faces can set its gap. The melt's height is fixed by an assumed volume for each oxide, which the added thickness mostly repeats.", "note": "This is one small glass. Its step scatters from glass to glass by 0.6 to 1.2 V, depending on the layer, so only the mean of many is a prediction. A state's shares are as our DFT code divides it among the atoms, and another division would give other shares.", "caution": "Some of these results are doubtful; see the notes after them.", "zero_of_the_shifts": "The blank only adds HfO₂ to HfO₂, which should shift nothing, yet its vacuum step lies 0.26 ± 0.05 V from that of the stack with no layer, for an unknown cause. So the zero of these shifts is unsure by about that much, and those from the blank were mostly more negative than the measured ones.", "threshold_shift_of_all_cells_V": {"mean": -0.388, "standard_error": 0.078, "cells": 128, "mean_from_the_stack_with_no_layer": -0.124}, "r2SCAN": {"vacuum_step_hafnia_less_silica_eV": -2.703, "slab_gap_eV": 3.061, "highest_filled_state_shares": {"O": 0.95, "Si": 0.03, "Hf": 0.0, "Dy": 0.01, "Mg": 0.0}, "lowest_empty_state_shares": {"O": 0.4, "Si": 0.0, "Hf": 0.6, "Dy": 0.0, "Mg": 0.0}, "threshold_shift_V": 1.676, "largest_force_left_eV_per_angstrom": 0.099, "dopants": {"Dy": {"effective_coordination_number": 4.6, "oxygen_bond_angstrom": 2.21, "share_of_its_oxygens_on_Si": 0.47, "share_of_its_oxygens_on_Hf": 0.33}, "Mg": {"effective_coordination_number": 4.47, "oxygen_bond_angstrom": 2.054, "share_of_its_oxygens_on_Si": 0.44, "share_of_its_oxygens_on_Hf": 0.56}}, "Si_O_Si_bridges": 42, "oxygens_on_one_Si": 12, "O_O_bonds": 0}, "structure_from_the_learned_potentials": {"cell_angstrom": [10.5, 10.5, 29.0], "elements": "O Si O Si O O O O O O Si O Si O O O O Si O Si O O O Si O O Si O O O O Si Si Si O O Si O Si O O O O O O O Si Si Si O Si O Si Si O Si O O O O Si O Si Si O O O O O O Si O O Hf O O O O O O O Hf O O Hf O O Hf Hf Hf Hf O O O O O Hf O O O O O Hf O Hf Hf Hf O Hf O Hf Hf O O O Hf O Hf Hf O O O O Hf O O O O O O Hf O O Hf O O Hf O O Hf Hf O O O O O Dy Mg Dy Mg Dy Mg Mg O O O O Dy O O O O", "tags": "100011000101101101011011100110011111000111001110001001111000010000000100112112122211122211122211212112212121122112112112212212222112221121122211111111111111111111", "positions_angstrom": [[1.637, 3.878, 9.854], [8.499, 0.38, 6.666], [6.005, 5.307, 8.259], [9.253, 5.872, 7.201], [6.122, 7.08, 11.573], [6.942, 3.646, 10.165], [2.183, 1.842, 8.447], [8.112, 10.235, 8.11], [0.698, 2.908, 6.527], [5.999, 9.05, 9.64], [9.8, 2.844, 7.374], [8.11, 5.912, 10.606], [1.048, 2.346, 9.549], [5.594, 0.103, 7.64], [3.243, 6.176, 10.527], [9.131, 0.386, 11.929], [1.512, 9.627, 8.116], [5.794, 8.598, 11.204], [10.091, 1.973, 8.71], [9.184, 7.058, 10.126], [4.338, 3.954, 9.977], [7.318, 10.379, 5.654], [7.251, 0.618, 10.159], [2.959, 4.556, 10.627], [8.726, 8.647, 10.445], [7.854, 5.862, 6.369], [1.434, 7.113, 6.352], [0.942, 0.034, 13.073], [4.771, 0.893, 16.098], [1.994, 0.681, 6.087], [9.397, 4.352, 7.74], [4.797, 9.945, 15.267], [0.042, 1.096, 12.346], [8.957, 3.357, 13.715], [7.479, 6.957, 13.872], [4.266, 8.661, 11.701], [5.011, 2.874, 6.452], [5.503, 6.865, 6.151], [4.252, 7.87, 6.159], [6.904, 9.466, 12.1], [6.258, 10.182, 14.605], [0.781, 1.697, 11.011], [9.069, 6.907, 8.465], [4.816, 9.271, 5.443], [10.494, 6.687, 10.95], [2.469, 8.526, 10.082], [7.603, 4.579, 11.319], [2.5, 8.381, 8.508], [2.096, 2.129, 6.843], [8.59, 2.023, 6.644], [3.046, 7.62, 11.285], [5.71, 4.23, 5.87], [5.738, 3.947, 9.135], [6.234, 6.356, 13.036], [8.827, 3.868, 12.144], [8.096, 10.022, 11.084], [9.519, 4.612, 14.592], [1.685, 7.072, 7.972], [0.053, 6.23, 6.234], [9.991, 10.393, 6.36], [1.025, 9.971, 6.586], [6.507, 4.813, 12.514], [6.66, 10.376, 8.822], [6.28, 5.552, 6.658], [3.852, 8.416, 7.626], [5.303, 1.534, 5.57], [3.381, 3.003, 6.417], [5.571, 2.79, 7.996], [1.128, 8.597, 5.757], [10.12, 2.202, 13.526], [5.718, 0.02, 6.017], [2.946, 6.941, 5.666], [4.571, 2.525, 19.006], [8.4, 9.346, 17.714], [6.457, 9.218, 21.737], [10.273, 8.189, 18.305], [10.005, 0.22, 17.986], [6.455, 3.971, 21.738], [6.755, 2.529, 17.545], [8.208, 3.645, 23.549], [8.207, 8.897, 23.55], [4.705, 5.086, 22.032], [9.62, 5.443, 17.648], [6.507, 5.195, 17.845], [9.99, 1.6, 19.428], [9.956, 9.219, 21.733], [1.214, 1.203, 23.497], [8.206, 10.334, 22.024], [8.224, 3.944, 18.172], [2.875, 1.54, 19.508], [6.773, 1.477, 15.72], [9.959, 1.245, 21.542], [4.708, 1.203, 23.496], [2.954, 3.972, 21.739], [4.71, 3.602, 15.807], [8.38, 0.448, 16.101], [4.708, 10.333, 22.024], [4.725, 5.243, 19.9], [1.204, 3.643, 23.557], [3.416, 10.003, 14.487], [4.78, 8.732, 16.346], [6.456, 6.496, 21.547], [2.956, 7.749, 23.128], [8.225, 5.268, 19.889], [2.956, 2.496, 23.124], [4.839, 4.013, 17.658], [9.957, 2.499, 23.125], [3.074, 5.049, 17.796], [1.224, 9.535, 18.04], [1.202, 8.896, 23.551], [1.206, 5.084, 22.031], [9.812, 6.566, 19.312], [8.184, 2.641, 19.699], [2.959, 1.249, 21.536], [8.21, 0.115, 19.871], [3.059, 6.375, 19.335], [4.702, 3.643, 23.552], [6.463, 6.472, 19.462], [4.54, 9.352, 18.205], [9.96, 3.968, 21.738], [8.199, 1.206, 23.494], [1.165, 5.782, 19.797], [1.212, 6.456, 23.5], [1.205, 10.335, 22.023], [7.923, 7.754, 19.054], [2.961, 6.499, 21.544], [2.955, 9.224, 21.742], [9.956, 6.495, 21.547], [8.208, 6.455, 23.502], [9.692, 2.771, 17.547], [6.544, 1.251, 19.381], [6.455, 1.246, 21.538], [4.708, 8.893, 23.55], [6.457, 7.747, 23.129], [1.255, 2.631, 19.365], [2.972, 0.256, 17.925], [9.957, 7.751, 23.126], [4.738, 0.114, 19.915], [1.231, 0.068, 19.901], [6.454, 2.498, 23.122], [8.208, 5.085, 22.029], [4.707, 6.452, 23.506], [2.649, 8.133, 18.416], [4.927, 7.711, 19.258], [8.288, 8.206, 16.163], [4.88, 6.36, 13.873], [0.597, 5.816, 12.916], [8.95, 6.547, 15.186], [1.014, 4.249, 16.613], [10.276, 1.215, 16.186], [1.499, 8.86, 14.139], [2.706, 0.88, 15.882], [7.608, 8.832, 14.386], [10.399, 7.38, 14.202], [6.472, 10.202, 18.005], [1.463, 2.297, 16.079], [2.194, 7.386, 12.619], [3.717, 4.636, 14.115], [2.683, 4.294, 12.199], [1.834, 5.178, 14.869], [1.134, 9.976, 16.111], [7.643, 2.693, 14.419]]}, "structure_after_r2SCAN": {"cell_angstrom": [10.5, 10.5, 29.0], "elements": "O Si O Si O O O O O O Si O Si O O O O Si O Si O O O Si O O Si O O O O Si Si Si O O Si O Si O O O O O O O Si Si Si O Si O Si Si O Si O O O O Si O Si Si O O O O O O Si O O Hf O O O O O O O Hf O O Hf O O Hf Hf Hf Hf O O O O O Hf O O O O O Hf O Hf Hf Hf O Hf O Hf Hf O O O Hf O Hf Hf O O O O Hf O O O O O O Hf O O Hf O O Hf O O Hf Hf O O O O O Dy Mg Dy Mg Dy Mg Mg O O O O Dy O O O O", "tags": "100011000101101101011011100110011111000111001110001001111000010000000100112112122211122211122211212112212121122112112112212212222112221121122211111111111111111111", "positions_angstrom": [[1.631, 3.909, 9.758], [8.499, 0.38, 6.666], [6.005, 5.307, 8.259], [9.253, 5.872, 7.201], [6.285, 6.92, 11.397], [7.019, 3.654, 10.065], [2.183, 1.842, 8.447], [8.112, 10.235, 8.11], [0.698, 2.908, 6.527], [6.109, 8.969, 9.545], [9.8, 2.844, 7.374], [8.41, 5.849, 10.667], [1.047, 2.368, 9.506], [5.594, 0.103, 7.64], [3.311, 6.157, 10.353], [9.177, 0.363, 11.905], [1.512, 9.627, 8.116], [5.941, 8.444, 11.074], [10.091, 1.973, 8.71], [9.351, 7.07, 10.081], [4.364, 3.904, 10.009], [7.318, 10.379, 5.654], [7.243, 0.591, 10.178], [2.955, 4.562, 10.525], [8.874, 8.651, 10.383], [7.854, 5.862, 6.369], [1.434, 7.113, 6.352], [1.059, -0.007, 12.918], [5.01, 0.892, 15.758], [1.994, 0.681, 6.087], [9.397, 4.352, 7.74], [5.054, 9.99, 14.834], [0.114, 1.053, 12.262], [9.107, 3.347, 13.518], [7.67, 6.908, 13.717], [4.432, 8.53, 11.593], [5.011, 2.874, 6.452], [5.503, 6.865, 6.151], [4.252, 7.87, 6.159], [7.038, 9.299, 11.994], [6.565, 10.229, 14.299], [0.829, 1.729, 10.974], [9.069, 6.907, 8.465], [4.816, 9.271, 5.443], [10.731, 6.778, 10.807], [2.531, 8.548, 10.08], [7.787, 4.491, 11.21], [2.5, 8.381, 8.508], [2.096, 2.129, 6.843], [8.59, 2.023, 6.644], [3.171, 7.562, 11.177], [5.71, 4.23, 5.87], [5.738, 3.947, 9.135], [6.439, 6.269, 12.904], [8.986, 3.623, 11.907], [8.18, 9.99, 11.008], [9.671, 4.66, 14.269], [1.685, 7.072, 7.972], [0.053, 6.23, 6.234], [9.991, 10.393, 6.36], [1.025, 9.971, 6.586], [6.756, 4.722, 12.454], [6.66, 10.376, 8.822], [6.28, 5.552, 6.658], [3.852, 8.416, 7.626], [5.303, 1.534, 5.57], [3.381, 3.003, 6.417], [5.571, 2.79, 7.996], [1.128, 8.597, 5.757], [10.244, 2.126, 13.507], [5.718, 0.02, 6.017], [2.946, 6.941, 5.666], [4.894, 2.772, 18.67], [8.742, 9.559, 17.321], [6.782, 9.478, 21.288], [10.593, 8.41, 17.871], [10.346, 0.464, 17.568], [6.78, 4.231, 21.29], [7.021, 2.731, 17.182], [8.533, 3.905, 23.1], [8.532, 9.156, 23.101], [5.03, 5.345, 21.583], [9.865, 5.685, 17.175], [6.822, 5.43, 17.387], [10.309, 1.848, 18.967], [10.281, 9.479, 21.285], [1.539, 1.462, 23.048], [8.531, 10.594, 21.575], [8.499, 4.154, 17.74], [3.198, 1.773, 19.066], [7.035, 1.443, 15.473], [10.284, 1.504, 21.094], [5.033, 1.462, 23.047], [3.279, 4.232, 21.29], [4.81, 3.647, 15.529], [8.736, 0.542, 15.732], [5.033, 10.592, 21.576], [5.064, 5.5, 19.475], [1.53, 3.902, 23.108], [3.682, 10.086, 14.05], [5.028, 8.785, 15.93], [6.782, 6.755, 21.098], [3.281, 8.008, 22.68], [8.538, 5.484, 19.442], [3.281, 2.756, 22.675], [5.156, 4.219, 17.285], [10.282, 2.758, 22.676], [3.403, 5.265, 17.431], [1.537, 9.775, 17.658], [1.527, 9.156, 23.102], [1.531, 5.343, 21.583], [10.111, 6.789, 18.853], [8.497, 2.877, 19.287], [3.284, 1.509, 21.088], [8.529, 0.35, 19.426], [3.388, 6.627, 18.898], [5.027, 3.903, 23.104], [6.784, 6.721, 19.0], [4.843, 9.598, 17.715], [10.285, 4.228, 21.289], [8.524, 1.466, 23.045], [1.477, 6.006, 19.335], [1.538, 6.715, 23.052], [1.53, 10.595, 21.575], [8.277, 7.991, 18.73], [3.286, 6.758, 21.096], [3.28, 9.483, 21.293], [10.281, 6.754, 21.098], [8.533, 6.714, 23.054], [9.99, 2.995, 17.154], [6.855, 1.484, 18.957], [6.78, 1.505, 21.089], [5.033, 9.152, 23.101], [6.782, 8.006, 22.68], [1.603, 2.902, 18.816], [3.266, 0.484, 17.528], [10.282, 8.011, 22.677], [5.07, 0.333, 19.471], [1.544, 0.351, 19.489], [6.78, 2.757, 22.673], [8.533, 5.344, 21.58], [5.032, 6.712, 23.058], [2.963, 8.372, 18.001], [5.265, 7.958, 18.772], [8.488, 8.321, 15.887], [5.067, 6.331, 13.704], [0.679, 5.851, 12.768], [9.166, 6.582, 15.071], [1.355, 4.344, 16.519], [10.606, 1.377, 15.611], [1.716, 8.837, 13.947], [3.006, 1.044, 15.406], [7.887, 8.81, 14.032], [10.511, 7.498, 13.99], [6.796, 10.473, 17.52], [1.79, 2.478, 15.661], [2.404, 7.28, 12.549], [3.735, 4.74, 13.942], [2.615, 4.36, 12.093], [1.939, 5.414, 14.77], [1.463, 10.152, 15.743], [7.784, 2.756, 14.237]]}, "notes_on_the_results": {"known_limit": "Where our DFT code holds a lanthanide's 4f shell in the core, it uses pslibrary's PAW files with an added f projector. That projector was set by agreement with VASP, so a repeat in VASP isn't wholly independent. "}, "run_times": ["melt and quench of 2 cells with the learned potential PET-MAD, 64 runs (162 atoms): 2,444 to 7,464 s each on 4 vCPUs (AMD EPYC, Intel Xeon).", "r²SCAN relaxation in our DFT code, 128 runs (162 atoms): 111 to 1,557 s each on 16 vCPUs (AMD EPYC, Intel Xeon).", "HSE06 single point in our DFT code, 4 runs (162 atoms): 434 to 1,188 s each on 16 vCPUs (AMD EPYC, Intel Xeon)."]}